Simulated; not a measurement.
{"material": "amorphous SiO₂/largely crystalline HfO₂ with an oxide layer of 75% Ba and 25% Mg", "family": "dipole layers between amorphous silica and largely crystalline hafnia", "design": {"dopant": "Ba", "codopant": "Mg", "share": 25}, "added_cations_1e14_per_cm2": {"Ba": 5.44, "Mg": 1.81}, "method": "Learned potentials made this structure. NEP89 quenched the two films, and PET-MAD relaxed them, and then, with every mass set to 25 u, melted the middle of the stack at 5000 K, held it at 3200 K for 4.5 ps, cooled it to 1400 K in 9 ps and then to 100 K, and relaxed it. r²SCAN at 500 eV (PAW, Γ point, dipole correction) then relaxed it for up to 12 steps, towards 0.12 eV/Å. Atoms tagged 0 stayed where the potentials put them, and those tagged 2 moved as one body. The undoped stacks' and crystalline oxides' values were calculated beforehand in the DFT code, with the same PAW files. A threshold shift is the vacuum step of a blank, which is the same stack with a layer of HfO₂, less this stack's.", "check_against_measurements": "This method missed its check: for six elements, differences between mean shifts were 0.32 V off, where 0.25 was allowed and predicting no change gives 0.44. That supports a large change's direction, and not its size. The other quantities are unchecked. No measured shift was compared for Ba.", "limits": "There is no silicon channel, gate metal or fixed charge, and the layer was put at the interface by hand. The potentials have no explicit long-range electrostatics. PET-MAD's energies favour large dipoles more than r²SCAN's do, so it probably exaggerates differences between layers. The slab's free faces can set its gap. The melt's height is fixed by an assumed volume for each oxide, which the added thickness mostly repeats.", "note": "This is one small glass. Its step scatters from glass to glass by 0.6 to 1.2 V, depending on the layer, so only the mean of many is a prediction. A state's shares are as the DFT code divides it among the atoms, and another division would give other shares.", "zero_of_the_shifts": "The blank only adds HfO₂ to HfO₂, which should shift nothing, yet its vacuum step lies 0.26 ± 0.05 V from that of the stack with no layer, for an unknown cause. So the zero of these shifts is unsure by about that much, and those from the blank were mostly more negative than the measured ones.", "threshold_shift_of_all_cells_V": {"mean": -1.314, "standard_error": 0.082, "cells": 126, "mean_from_the_stack_with_no_layer": -1.048}, "r2SCAN": {"vacuum_step_hafnia_less_silica_eV": 0.081, "slab_gap_eV": 3.892, "highest_filled_state_shares": {"Si": 0.0, "O": 0.95, "Hf": 0.04, "Ba": 0.0, "Mg": 0.0}, "lowest_empty_state_shares": {"Si": 0.17, "O": 0.66, "Hf": 0.03, "Ba": 0.14, "Mg": 0.01}, "threshold_shift_V": -2.223, "largest_force_left_eV_per_angstrom": 0.054, "dopants": {"Ba": {"effective_coordination_number": 5.25, "oxygen_bond_angstrom": 2.687, "share_of_its_oxygens_on_Si": 0.45, "share_of_its_oxygens_on_Hf": 0.55}, "Mg": {"effective_coordination_number": 4.61, "oxygen_bond_angstrom": 2.051, "share_of_its_oxygens_on_Si": 0.11, "share_of_its_oxygens_on_Hf": 0.89}}, "Si_O_Si_bridges": 44, "oxygens_on_one_Si": 8, "O_O_bonds": 0}, "structure_from_the_learned_potentials": {"cell_angstrom": [10.5, 10.5, 29.0], "elements": "Si Si O O O Si O Si Si O O Si O O Si O O O O O O Si O O Si Si Si Si O O O Si O O O O Si O Si O O O O O Si O O O Si O O Si O Si O O Si O O O Si O Si O O O O O Si O Si O Hf O Hf O O O O O O O O O Hf Hf Hf Hf O O O O O O O Hf Hf Hf O O O O O Hf Hf O O O O Hf O Hf O O O Hf O Hf Hf O Hf O O Hf O O O O Hf Hf Hf O Hf O O O O O Hf O Hf O O O O Ba O Ba Ba O O Mg O O O Ba Mg Ba Ba O", "tags": "1101001110111000010010110100001001100010000000110111110001011111001110111111111111212121212221121122212222212222121221221212122121211121211112221111111111111111", "positions_angstrom": [[2.367, 5.842, 11.769], [5.864, 7.595, 9.465], [6.332, 1.3, 5.058], [3.195, 5.387, 15.038], [5.314, 8.679, 8.265], [4.929, 1.329, 5.912], [3.967, 1.196, 12.045], [8.75, 4.14, 10.349], [1.442, 9.913, 13.394], [9.841, 3.925, 6.785], [7.735, 4.253, 11.569], [7.849, 8.57, 11.93], [2.008, 4.518, 12.711], [1.359, 10.039, 5.305], [8.41, 9.022, 7.252], [3.289, 8.158, 5.485], [5.456, 6.79, 6.281], [9.73, 5.481, 10.265], [3.045, 9.826, 7.498], [9.927, 9.384, 6.823], [4.611, 6.656, 9.846], [8.284, 3.799, 7.247], [1.773, 1.552, 10.648], [10.227, 0.437, 9.569], [10.483, 0.13, 5.95], [10.105, 6.877, 11.004], [7.74, 1.018, 5.832], [6.879, 6.454, 6.976], [4.402, 2.863, 5.992], [0.426, 1.409, 6.82], [9.728, 2.798, 10.849], [3.821, 6.833, 6.264], [3.861, 0.31, 5.221], [8.324, 1.096, 14.28], [9.316, 9.7, 15.819], [8.003, 7.577, 6.647], [0.567, 2.962, 7.211], [3.082, 6.84, 7.742], [0.319, 1.897, 10.001], [7.867, 2.301, 6.819], [8.279, 9.181, 8.844], [9.19, 0.723, 5.079], [6.716, 6.516, 8.595], [3.444, 5.372, 5.638], [4.472, 10.071, 8.271], [1.948, 3.514, 6.637], [7.738, 9.08, 13.492], [2.181, 9.777, 11.879], [2.856, 9.693, 5.867], [0.952, 6.699, 11.887], [4.506, 0.557, 14.619], [3.51, 5.828, 8.966], [6.517, 8.132, 10.947], [8.933, 10.111, 14.299], [8.104, 3.951, 8.838], [0.556, 2.949, 8.829], [3.469, 4.04, 6.587], [10.316, 10.026, 13.355], [7.447, 10.14, 6.614], [3.913, 10.457, 9.792], [3.612, 1.405, 13.621], [8.56, 9.832, 11.219], [2.513, 4.163, 14.251], [3.692, 6.478, 12.375], [3.98, 4.497, 8.092], [5.157, 0.792, 7.445], [2.461, 5.441, 10.152], [8.817, 7.261, 11.954], [2.938, 0.462, 11.003], [7.414, 4.981, 6.551], [9.448, 9.568, 9.899], [10.342, 8.212, 10.067], [7.568, 6.467, 19.77], [0.796, 7.813, 18.14], [5.708, 8.965, 18.635], [2.013, 0.95, 13.809], [9.394, 0.048, 19.617], [7.652, 2.434, 18.31], [0.599, 2.556, 18.311], [9.206, 7.84, 19.896], [5.836, 2.568, 20.269], [7.794, 4.986, 18.25], [2.348, 9.544, 23.933], [5.844, 0.033, 19.996], [2.346, 2.86, 22.408], [0.63, 1.164, 19.771], [5.846, 8.108, 22.414], [9.448, 9.1, 17.875], [4.096, 6.705, 21.928], [6.036, 4.281, 16.54], [9.348, 9.54, 23.938], [7.596, 9.227, 22.121], [2.346, 1.484, 23.88], [5.821, 7.864, 20.321], [2.372, 0.066, 20.03], [4.098, 0.194, 23.505], [2.378, 9.053, 18.683], [9.428, 3.835, 18.779], [2.347, 6.734, 23.883], [0.597, 9.227, 22.118], [0.599, 6.706, 21.927], [7.44, 9.976, 18.048], [0.596, 3.977, 22.115], [5.846, 2.86, 22.408], [7.598, 0.193, 23.506], [2.344, 4.292, 23.934], [7.595, 6.707, 21.927], [3.963, 4.908, 18.24], [4.095, 1.456, 21.924], [7.597, 5.444, 23.507], [0.599, 1.455, 21.922], [9.347, 2.859, 22.408], [9.346, 5.278, 20.193], [5.848, 4.288, 23.937], [4.42, 2.317, 18.086], [4.096, 5.444, 23.509], [7.598, 1.455, 21.923], [7.474, 6.029, 16.408], [0.597, 5.443, 23.506], [9.347, 6.73, 23.881], [7.63, 1.049, 19.781], [4.097, 3.978, 22.12], [2.318, 7.903, 20.308], [9.347, 8.109, 22.412], [9.377, 2.519, 20.313], [4.1, 9.23, 22.117], [9.347, 1.479, 23.876], [0.464, 5.091, 18.202], [2.348, 8.11, 22.411], [4.134, 1.243, 19.775], [0.598, 0.194, 23.504], [3.946, 7.671, 18.241], [4.01, 6.334, 19.812], [0.82, 10.307, 17.979], [5.846, 9.538, 23.942], [1.966, 8.831, 14.426], [9.347, 4.29, 23.935], [2.438, 2.563, 20.235], [5.805, 3.817, 18.552], [5.875, 6.656, 15.309], [0.519, 6.496, 19.743], [5.848, 1.478, 23.875], [7.597, 3.978, 22.118], [5.844, 6.729, 23.883], [3.711, 2.996, 14.026], [5.86, 4.998, 13.141], [8.956, 7.355, 16.953], [6.515, 1.42, 16.125], [0.517, 6.48, 15.758], [5.824, 5.292, 19.989], [6.676, 7.265, 18.062], [2.17, 3.978, 18.861], [1.27, 3.568, 15.057], [2.241, 5.443, 20.124], [4.062, 10.192, 18.099], [9.596, 3.241, 13.596], [4.516, 5.584, 16.435], [4.44, 8.354, 13.984], [2.161, 1.436, 16.481], [8.66, 5.149, 15.105]]}, "structure_after_r2SCAN": {"cell_angstrom": [10.5, 10.5, 29.0], "elements": "Si Si O O O Si O Si Si O O Si O O Si O O O O O O Si O O Si Si Si Si O O O Si O O O O Si O Si O O O O O Si O O O Si O O Si O Si O O Si O O O Si O Si O O O O O Si O Si O Hf O Hf O O O O O O O O O Hf Hf Hf Hf O O O O O O O Hf Hf Hf O O O O O Hf Hf O O O O Hf O Hf O O O Hf O Hf Hf O Hf O O Hf O O O O Hf Hf Hf O Hf O O O O O Hf O Hf O O O O Ba O Ba Ba O O Mg O O O Ba Mg Ba Ba O", "tags": "1101001110111000010010110100001001100010000000110111110001011111001110111111111111212121212221121122212222212222121221221212122121211121211112221111111111111111", "positions_angstrom": [[2.235, 5.686, 11.705], [5.809, 7.564, 9.438], [6.332, 1.3, 5.058], [2.77, 5.348, 14.905], [5.314, 8.679, 8.265], [4.929, 1.329, 5.912], [3.89, 1.143, 11.987], [8.742, 4.138, 10.338], [1.291, 9.855, 13.25], [9.841, 3.925, 6.785], [7.71, 4.235, 11.527], [7.757, 8.494, 11.844], [1.758, 4.364, 12.578], [1.359, 10.039, 5.305], [8.41, 9.022, 7.252], [3.289, 8.158, 5.485], [5.456, 6.79, 6.281], [9.732, 5.462, 10.198], [3.045, 9.826, 7.498], [9.927, 9.384, 6.823], [4.561, 6.629, 9.827], [8.284, 3.799, 7.247], [1.751, 1.512, 10.577], [10.175, 0.437, 9.564], [10.483, 0.13, 5.95], [10.077, 6.857, 10.947], [7.74, 1.018, 5.832], [6.879, 6.454, 6.976], [4.402, 2.863, 5.992], [0.426, 1.409, 6.82], [9.698, 2.78, 10.813], [3.821, 6.833, 6.264], [3.861, 0.31, 5.221], [8.134, 0.956, 14.052], [9.025, 9.582, 15.665], [8.003, 7.577, 6.647], [0.567, 2.962, 7.211], [3.082, 6.84, 7.742], [0.293, 1.887, 9.985], [7.867, 2.301, 6.819], [8.279, 9.181, 8.844], [9.19, 0.723, 5.079], [6.716, 6.516, 8.595], [3.444, 5.372, 5.638], [4.472, 10.071, 8.271], [1.948, 3.514, 6.637], [7.576, 8.944, 13.397], [2.089, 9.694, 11.758], [2.856, 9.693, 5.867], [0.91, 6.669, 11.845], [4.192, 0.426, 14.524], [3.46, 5.808, 8.958], [6.435, 8.102, 10.891], [8.755, 9.984, 14.136], [8.104, 3.951, 8.838], [0.556, 2.949, 8.829], [3.469, 4.04, 6.587], [10.164, 9.902, 13.229], [7.447, 10.14, 6.614], [3.907, 10.421, 9.773], [3.4, 1.355, 13.521], [8.481, 9.786, 11.194], [2.247, 4.043, 14.146], [3.601, 6.219, 12.294], [3.98, 4.497, 8.092], [5.157, 0.792, 7.445], [2.36, 5.38, 10.066], [8.764, 7.222, 11.85], [2.881, 0.404, 10.945], [7.414, 4.981, 6.551], [9.426, 9.56, 9.913], [10.334, 8.212, 10.044], [7.104, 6.068, 19.479], [0.336, 7.458, 17.855], [5.268, 8.602, 18.345], [1.784, 0.931, 13.572], [8.934, -0.323, 19.319], [7.207, 2.105, 17.992], [0.112, 2.189, 17.988], [8.742, 7.448, 19.588], [5.378, 2.187, 19.932], [7.386, 4.662, 17.916], [1.877, 9.139, 23.603], [5.389, -0.354, 19.709], [1.875, 2.455, 22.078], [0.189, 0.788, 19.452], [5.375, 7.704, 22.083], [9.043, 8.789, 17.638], [3.626, 6.301, 21.597], [5.546, 4.124, 16.238], [8.877, 9.136, 23.608], [7.125, 8.823, 21.79], [1.875, 1.079, 23.55], [5.327, 7.464, 19.998], [1.938, -0.334, 19.734], [3.628, -0.21, 23.175], [1.944, 8.668, 18.379], [8.952, 3.458, 18.473], [1.876, 6.33, 23.553], [0.126, 8.823, 21.787], [0.128, 6.302, 21.596], [6.978, 9.646, 17.756], [0.125, 3.573, 21.785], [5.376, 2.456, 22.078], [7.127, -0.211, 23.176], [1.873, 3.888, 23.604], [7.124, 6.303, 21.597], [3.457, 4.494, 17.958], [3.624, 1.052, 21.594], [7.126, 5.039, 23.176], [0.128, 1.051, 21.592], [8.876, 2.455, 22.077], [8.888, 4.878, 19.905], [5.377, 3.884, 23.607], [4.044, 1.892, 17.729], [3.625, 5.039, 23.178], [7.127, 1.051, 21.593], [7.062, 5.788, 16.145], [0.126, 5.039, 23.175], [8.876, 6.326, 23.55], [7.161, 0.694, 19.471], [3.626, 3.573, 21.789], [1.906, 7.489, 19.968], [8.876, 7.705, 22.082], [8.901, 2.122, 19.987], [3.629, 8.826, 21.786], [8.876, 1.075, 23.546], [-0.038, 4.748, 17.866], [1.877, 7.706, 22.08], [3.696, 0.862, 19.458], [0.127, -0.21, 23.174], [3.518, 7.212, 17.845], [3.52, 5.92, 19.507], [0.409, 9.948, 17.726], [5.375, 9.133, 23.612], [1.824, 8.847, 14.342], [8.876, 3.886, 23.605], [1.982, 2.165, 19.862], [5.314, 3.46, 18.171], [5.513, 6.535, 15.082], [0.041, 6.104, 19.435], [5.377, 1.073, 23.545], [7.126, 3.573, 21.788], [5.373, 6.324, 23.552], [3.494, 2.936, 13.926], [5.716, 4.701, 13.146], [8.531, 7.126, 16.583], [6.296, 0.997, 15.872], [0.132, 6.186, 15.542], [5.357, 4.907, 19.629], [6.273, 6.936, 17.785], [1.653, 3.614, 18.518], [1.024, 3.381, 14.934], [1.74, 5.034, 19.818], [3.615, 9.784, 17.806], [9.398, 3.062, 13.473], [4.069, 5.59, 16.326], [4.225, 8.219, 13.737], [1.841, 1.069, 16.258], [8.149, 4.879, 14.762]]}, "run_times": ["melt and quench of 2 cells with the learned potential PET-MAD, 64 runs (160 atoms): 1,938 to 5,224 s each on 4 vCPUs (AMD EPYC, Intel Xeon).", "r²SCAN relaxation, 127 runs (160 atoms): 118 to 1,087 s each on 16 vCPUs (AMD EPYC, Intel Xeon).", "HSE06 single point, 4 runs (160 atoms): 480 to 941 s each on 16 vCPUs (AMD EPYC, Intel Xeon)."]}